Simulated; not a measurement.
{"formula": "Nb3Mn8Ga", "space_group": "P3m1", "property": "plasma frequency and Fermi velocity", "method": {"name": "r²SCAN", "program": "The DFT code and BoltzTraP2 26.3.1", "known_error": "In our tests on 28 metals, its plasma frequencies missed the measured ones by 13% in the median and were mostly too high, most of all in the magnets Fe and FeSn, at 1.7 and 2.6 times the measured."}, "notes": ["BoltzTraP2 interpolated the bands from 1246 irreducible k-points. The sums over the Fermi surface are at 300 K, without spin–orbit coupling, averaged over magnetic domains. The plasma frequency is Drude's, unscreened. All electrons are taken to have one mean free path λ, which isn't calculated. Correlations that make electrons heavier are left out.", "These are the figures of the magnetic order that is given, and can change much with that order.", "The remaining notes are on the crystal's structure and ground state.", "A non-collinear magnetic order, of which none was calculated, may be lower.", "r²SCAN can give a metal moments that are too large, or that the real one lacks, and can choose the wrong order."], "caution": "The crystal's structure or ground state is in some doubt; see the notes after the results.", "values": {"plasma_frequency_eV": 1.43, "rms_fermi_velocity_1e5_m_per_s": 1.21, "resistivity_times_mean_free_path_1e-16_ohm_m2": 32.7, "lowest_plasma_frequency_eV": 1.04, "highest_plasma_frequency_eV": 1.98, "resistivity_times_mean_free_path_along_best_axis_1e-16_ohm_m2": 18.5, "resistivity_times_mean_free_path_along_worst_axis_1e-16_ohm_m2": 53.1}, "structure": {"cell": {"a": 5, "c": 7.933}, "sites": [["Nb", "1a", 0, 0, 0], ["Nb", "1a", 0, 0, 0.3555], ["Nb", "1b", "1/3", "2/3", 0.5032], ["Mn", "1c", "2/3", "1/3", 0.4263], ["Mn", "1c", "2/3", "1/3", 0.9275], ["Mn", "3d", 0.4951, 0.5049, 0.1778], ["Mn", "3d", 0.8386, 0.1614, 0.6798], ["Ga", "1b", "1/3", "2/3", 0.866]], "relaxed_in": "r²SCAN", "starting_structure": "a calculated one, made by putting other elements into a structure from the Materials Project or the Crystallography Open Database and relaxing it with the learned potential PET-OMat"}, "ground_state": {"method": "r²SCAN", "program": "dft", "energy_above_hull_meV_per_atom": 66, "magnetic_order": "antiferromagnetic"}, "notes_on_the_results": {"notes": ["The plasma frequency is 1.04 eV in the ab plane and 1.98 along c, with a root mean square of 1.43. On their own k-mesh, these sums have 0.77 states per eV and atom at the Fermi level.", "The resistivity times λ is 53.1 × 10⁻¹⁶ Ω m² in the ab plane and 18.5 along c, with a harmonic mean of 32.7.", "The remaining notes are on the crystal's structure and ground state.", "In its magnetic order, a distortion strains the crystal by up to 1.4% and shifts atoms by up to 0.10 Å, which is averaged out in the structure that is given."]}, "run_times": {"this_property": ["r²SCAN single point with band energies, 15 runs (24 atoms, 280 k-points, spin-polarised): from 1.8 min (bands at 70 k-points) to 3.7 min (bands at 249 k-points) on 16 vCPUs (AMD EPYC), summing to 46 min.", "BoltzTraP2, band interpolation and Boltzmann transport, 4 runs (24 atoms): from 6 s (24 bands, 70 irreducible k-points) to 11 s (26 bands, 1,246 irreducible k-points) on 4 vCPUs, summing to 32 s.", "Together these used 12 vCPU-hours."]}}